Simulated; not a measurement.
{"property": "adsorption energy", "adsorbate": "ZrCl4", "adsorbate_name": "zirconium tetrachloride", "adsorbate_formula": "Cl4Zr", "surface": "a free sheet of graphene", "series": ["Adsorption of compounds of Zr on a free sheet of graphene, changing the ligands", "Adsorption of the compounds MCl4 on a free sheet of graphene, changing the central atom M", "Adsorption of ZrCl4 on layered materials, changing the material"], "definition": "The energy of the slab with one adsorbate, less those of the relaxed clean slab and the free adsorbate, so that a negative one means binding. It has no zero-point, thermal or spin–orbit term.", "method": "Plane-wave PAW DFT, with a dipole correction and Gaussian smearing of 0.2 eV, extrapolated to none. r²SCAN+rVV10 relaxed the slabs at a cutoff of 570 eV with a shifted 3×3 mesh. rev-vdW-DF2 and RPBE-D3 are self-consistent single points on those structures, at 510 eV. D3 is the dftd3 library's, with zero damping for RPBE. The free adsorbate is in a box, at Γ with 0.01 eV of smearing. The DFT code's cutoffs are the middle of a smooth edge, and its single points have its search for lower electronic states. The slab's runs have no spin.", "slab": "The sheet has the bulk crystal's lattice, and one atom is held so that it can't drift. Its cell has 50 C, and one adsorbate on one side, which is 0.77 per nm².", "search": "The learned potential PET-MAD with D3 and another learned potential proposed poses from 208 starts and 48 further moves. DFT took a few steps in 8 trials, and went on to relax 4. The search was for the whole molecule, and didn't look for its reactions, whose products may lie much lower. Starts were put in contact, so a barrier may lie between the gas and a structure here.", "known_errors": "Against 9 measured energies of hydrocarbons, N₂ and CO on graphite or graphene, r²SCAN+rVV10 passed our check. It missed them by 0.01 eV on average (3% of their mean), and changes between like cases by 0.02 eV (7%). The other methods' errors in the energies were 6% in rev-vdW-DF2 and 6% in RPBE-D3. None of those adsorbates had Cl or Zr, so this case counts as unchecked. In 76 adsorptions of molecules on silicon and, less often, its oxide and nitride, mostly weak ones, the mean differences from our values corrected to CCSD(T) were 8% (0.05 eV) for r²SCAN+rVV10, 10% for rev-vdW-DF2, 12% for ωB97M-V, 15% for RPBE-D3 and 17% for HSE06-D3. In 70 random cases, two searches that were at least as thorough as this one differed by over 0.05 eV in five (by up to 1.2 eV, or about 50%), and in a sixth only one of them found a minimum with the molecule whole. So a lower structure is missed in a few per cent or more. In 25 cases, 1.3 to 2 times the area moved the energy by 0.02 eV on average (1%), and 0.19 at most. In 27 cases on nine crystalline faces, a slab half as thick again moved it by 0.01 eV on average (1%) and 0.08 at most, but on rutile TiO₂(110) the thickness moved it by up to 0.3 eV (12%).", "adsorption_energy_eV": {"r²SCAN+rVV10": -0.43, "rev-vdW-DF2": -0.4, "RPBE-D3": -0.42}, "agreement": "The 3 functionals agree on the sign. They span 0.03 eV, or 7% of r²SCAN+rVV10's value.", "in_r²SCAN+rVV10": {"geometry": {"about": "A bond here is a distance within 0.4 Å of the sum of two covalent radii, or 0.3 Å with H.", "binding": "No atom of it is within bonding distance of the surface, and it has no ordinary hydrogen bond.", "pair_that_comes_nearest_to_a_bond_ang": {"adsorbate Zr to surface C": 4.07}, "height_of_its_lowest_Cl_over_the_outermost_C_ang": 3.35, "its_most_changed_bonds_free_and_adsorbed_ang": {"Zr–Cl": [[2.323, 2.326], [2.323, 2.326], [2.324, 2.326], [2.323, 2.321]]}, "largest_move_in_the_slab_but_for_H_ang": {"C": 0.03}, "shortest_distance_to_its_periodic_images_ang": 8.46}, "parts_of_the_energy_eV": {"straining_the_slab": 0.0, "straining_the_adsorbate": 0.0, "joining_the_two_in_those_shapes": -0.43}, "rVV10's_term_within_the_whole_eV": -0.29, "bader_charges_e": {"net_on_the_adsorbate's_atoms": -0.01}, "dipole_of_the_free_adsorbate_debye": 0.01, "work_function_clean_and_covered_eV": [4.27, 4.37], "vibrations": {"about": "Harmonic and unscaled. The slab is fixed. Modes against the surface are rough, and those under 100 cm⁻¹ aren't listed.", "free_per_cm": [425, 423, 422, 373, 105, 104, 104], "adsorbed_per_cm": [423, 419, 419, 372, 111, 111, 107], "change_of_zero_point_energy_on_adsorption_eV": 0.01}, "structure": {"about": "In Å, from the slab's nearest atom, with z along the outward normal.", "cell_ang": [[12.274, 0.0, 0.0], [-6.137, 10.629, 0.0], [0.0, 0.0, 21.0]], "adsorbate": ["Zr 2.44 -1.43 4.08", "Cl 2.44 -1.43 6.40", "Cl 2.29 -3.63 3.36", "Cl 0.61 -0.19 3.36", "Cl 4.43 -0.46 3.36"], "nearest_atoms_of_the_slab": ["C 0.00 0.00 0.00", "C 2.46 -4.25 0.00", "C 4.91 0.00 0.00", "C 1.23 -3.54 0.00", "C 4.91 -1.42 0.00", "C 1.23 0.71 0.00", "C 0.00 -1.42 0.00", "C 3.68 0.71 0.00", "C 3.68 -3.54 0.00", "C 3.68 -2.13 0.00", "C 1.23 -2.13 0.01", "C 2.46 0.00 0.01"]}}, "orbital_levels_from_the_vacuum_eV": {"about": "An empty level within 1.2 eV of the vacuum is left out.", "r²SCAN+rVV10": {"free_adsorbate": {"highest_filled": -8.67, "lowest_empty": -3.37}}}, "runs_below": "They are those on the slab with its adsorbate, and any that ran out of memory. The references' had like inputs, and are left out with their warnings. The first steps were stopped after six on purpose, which the DFT code can call a failure.", "run_times": ["relaxations with a learned potential, and not DFT (55 atoms): 13 s on one shared H100.", "search for poses with the learned potential PET-MAD-S 1.6.0 and D3 (55 atoms): 837 s on 16 vCPUs (AMD EPYC).", "r²SCAN+rVV10 first steps from several poses in the DFT code, 2 runs (55 atoms): 502 to 508 s each on 8 vCPUs (AMD EPYC).", "r²SCAN+rVV10 relaxation, 4 runs (55 atoms): 270 to 557 s each on 8 vCPUs (AMD EPYC).", "r²SCAN+rVV10 forces at displaced structures, for vibrations, in the DFT code (55 atoms): 1,342 s on 8 vCPUs (AMD EPYC).", "r²SCAN+rVV10 single point, 2 runs (55 atoms): 168 to 307 s each on 8 vCPUs (Intel Xeon).", "rev-vdW-DF2 and RPBE single points (55 atoms): 70 s on 8 vCPUs (AMD EPYC)."]}